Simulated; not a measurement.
{"formula": "AlTi3N4", "space_group": "Pm-3m", "property": "electric field gradients and quadrupole couplings", "method": {"name": "r²SCAN", "program": "dft", "known_error": "In our tests on 74 crystals, 83 quadrupole couplings of various elements lay typically 10% from the measured ones, and within 25% four times in five, though small ones can be far off."}, "notes": ["The gradients are for atoms at rest. Vzz is the tensor's principal value of largest size. A coupling is the size of eQVzz/h, for the isotope's tabulated quadrupole moment Q (Stone, IAEA, INDC(NDS)-0833, 2021). A site's number counts its element's sites in the structure's order."], "caution": "Some of these results are doubtful; see the notes after them.", "structure": {"cell": {"a": 4.201}, "sites": [["Al", "1a", 0, 0, 0], ["Ti", "3c", 0, 0.5, 0.5], ["N", "1b", 0.5, 0.5, 0.5], ["N", "3d", 0.5, 0, 0]], "relaxed_in": "r²SCAN", "starting_structure": "an ordered model of a disordered alloy, made by putting other elements into a structure from the Materials Project or the Crystallography Open Database and relaxing it with the learned potential PET-OMat"}, "values": {"sites": {"Al": {"Vzz_1e21_V_per_m2": 0.0}, "Ti": {"Vzz_1e21_V_per_m2": -1.01, "asymmetry": 0.0, "isotope": "49Ti", "quadrupole_coupling_size_MHz": 6.02, "highest_NQR_line_MHz": 1.29}, "N1": {"Vzz_1e21_V_per_m2": 0.0}, "N2": {"Vzz_1e21_V_per_m2": 2.63, "asymmetry": 0.0, "Vzz_axis": "along ⟨100⟩ (towards a neighbouring Al)", "isotope": "14N", "quadrupole_coupling_size_MHz": 1.3, "highest_NQR_line_MHz": 0.976}}}, "ground_state": {"method": "r²SCAN", "program": "dft", "energy_above_hull_meV_per_atom": 169, "magnetic_order": "none"}, "notes_on_the_results": {"notes": ["By Löwdin's projections, N2's p orbital along the axis of Vzz holds 1.42 electrons, and the two across it 1.49 each on average. These counts move charge from anions to cations, so they compare only between sites with like neighbours, and to about 0.03 electron. In our tests an imbalance of under 0.2 electron followed the gradient poorly.", "At Ti, a coarser mesh of k-points may change the gradient by up to a quarter, or by 0.04 × 10²¹ V/m² where it is small."]}, "run_times": {"this_property": ["r²SCAN single point with electric field gradients, 2 runs (8 atoms): 6 s (2,916 k-points) and 9 s (5,324 k-points) on 4 vCPUs (AMD EPYC).", "r²SCAN single point (8 atoms, 1,372 k-points): 5 s on 4 vCPUs (AMD EPYC).", "Together these used 80 vCPU-seconds."]}}